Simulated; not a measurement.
{"formula": "Na2Al2Si3O10", "space_group": "C2", "property": "piezoelectric response", "method": {"name": "r²SCAN, from the Berry phases and stresses of strained cells, the Born charges and the vibrations at Γ, at 0 K", "program": "dft", "known_error": "In our tests of r²SCAN on three crystals like wurtzite, d₃₃ was 2 to 20% from the measured one, and a soft crystal's coefficients, or those whose electrons' and atoms' parts largely cancel, can be much further off."}, "notes": ["The coefficients are the independent ones of one domain, in Voigt's notation, with x along a and y in the plane of a and b. e is for a held strain, and d for a free crystal. Both change sign in the inverted crystal.", "The remaining notes are on the crystal's structure and ground state.", "The gap in r²SCAN is typically 20 to 30% too narrow, by our tests."], "caution": "The crystal's structure or ground state is in some doubt; see the notes after the results.", "values": {"largest_longitudinal_e_C_per_m2": 0.25, "largest_longitudinal_d_pC_per_N": 4.9, "largest_shear_d_pC_per_N": 10.8, "size_of_hydrostatic_d_pC_per_N": 1.2, "largest_longitudinal_g_mV_m_per_N": 68.4, "largest_thickness_coupling_k2_percent": 1.1, "largest_shear_thickness_coupling_k2_percent": 3.0, "largest_clamped_film_e31f_C_per_m2": 0.31, "largest_harvesting_figure_GPa": 1.4, "e_C_per_m2": {"e14": 0.13, "e16": -0.2, "e21": -0.24, "e22": 0.0, "e23": 0.12, "e25": -0.1, "e34": 0.01, "e36": 0.1}, "d_pC_per_N": {"d14": 4.4, "d16": -6.6, "d21": -6.1, "d22": 0.6, "d23": 4.2, "d25": -3.1, "d34": -0.2, "d36": 3.0}, "elastic_constants_GPa": {"C11": 64.9, "C12": 23.3, "C13": 31.5, "C22": 117, "C23": 19.3, "C33": 72.3, "C44": 35.0, "C55": 41.6, "C66": 32.7, "C15": -3.1, "C25": 2.8, "C35": 1.7, "C46": 3.8}}, "structure": {"cell": {"a": 15.98, "b": 6.397, "c": 11.483, "beta": 133.7}, "sites": [["Na", "4c", 0.1178, 0, 0.3588], ["Na", "4c", 0.2486, 0.2854, 0.8609], ["Al", "4c", 0.0987, 0.5161, 0.2221], ["Al", "4c", 0.1312, 0.763, 0.7177], ["Si", "2a", 0, 0.9003, 0], ["Si", "2b", 0, 0.1468, 0.5], ["Si", "4c", 0.0943, 0.5193, 0.4637], ["Si", "4c", 0.1264, 0.2734, 0.0223], ["O", "4c", -0.0058, 0.7119, 0.6455], ["O", "4c", 0.0313, 0.2878, 0.4148], ["O", "4c", 0.0449, 0.4479, 0.8873], ["O", "4c", 0.0603, 1.0421, 0.9553], ["O", "4c", 0.1008, 0.7662, 0.1597], ["O", "4c", 0.1146, 1.0166, 0.645], ["O", "4c", 0.1537, 0.3272, 0.1829], ["O", "4c", 0.1585, 0.5529, 0.6486], ["O", "4c", 0.1777, 0.5093, 0.4298], ["O", "4c", 0.249, 0.2538, 0.0709]], "relaxed_in": "r²SCAN", "starting_structure": "a calculated one from the Materials Project"}, "ground_state": {"method": "r²SCAN", "program": "dft", "energy_above_hull_meV_per_atom": 45, "magnetic_order": "none"}, "notes_on_the_results": {"notes": ["The longitudinal e is largest in size along (x, y, z) = (−0.81, 0.58, 0.13), at −0.25 C/m². Of that, −0.01 comes from the electrons with the atoms held, and −0.24 from the atoms' shifts.", "A plate's most nearly longitudinal thickness vibration has a coupling k² of up to 1.1%, with the plate's normal along (x, y, z) = (0.87, 0.48, −0.09). Along it, the static permittivity with the cell held is 7.7, and the stiffness against stretching is 77 GPa. A shear thickness vibration's k² is up to 3.0%, with the normal along (x, y, z) = (−0.90, 0.00, 0.43). Its motion is along (x, y, z) = (0.00, 1.00, 0.00), with an e of 0.25 C/m² in size and a stiffness at zero field of 30.1 GPa. The static permittivity along that normal is 7.4.", "In a film that its substrate holds in the plane, the transverse coefficient e₃₁,f, which is the charge on its faces for a stretch in the plane, is up to 0.31 C/m² in size, with the film's normal along (x, y, z) = (−0.85, 0.50, 0.14). With that normal, e₃₁,f is +0.31 C/m² for a stretch along (x, y, z) = (0.33, 0.72, −0.61), against +0.05 for one across that. Of the +0.31, +0.02 comes from the electrons with the atoms held, and +0.29 from the atoms' shifts. The harvesting figure e₃₁,f²/ε is up to 1.4 GPa, with the normal along (x, y, z) = (0.87, 0.48, −0.11), where the film's relative permittivity is 7.8.", "In size, the largest longitudinal d is 4.9 pC/N, along (x, y, z) = (0.82, 0.57, −0.10). The largest voltage coefficient g of a plate with electrodes on its faces, which is d over the free crystal's permittivity, both along its normal, is 68.4 mV m/N, along (x, y, z) = (0.84, 0.54, −0.09). The largest shear coefficient of any cut is 10.8 pC/N in size, with the field along b, and the shear in the plane normal to the field. The hydrostatic coefficient, which is the polarisation that an equal pressure on all sides gives, is 1.2 pC/N in size. For a field along the polar axis, in whichever sense gives the larger result, the least of the three principal strain coefficients is −4.5 pC/N.", "The remaining notes are on the crystal's structure and ground state.", "Learned potentials relaxed some other structures of this formula and put them higher, and DFT didn't calculate them, so one may still be lower."]}, "run_times": {"this_property": ["r²SCAN DFPT Γ-point phonons, permittivity and Born charges with their ground state (34 atoms, 24 k-points, further k-points of its own for the field's response): 2.0 min on 16 vCPUs (Intel Xeon).", "r²SCAN single point with Berry-phase polarisation, 9 runs (34 atoms, 4×4×4 k-mesh): 14 to 43 s each on 16 vCPUs (Intel Xeon), summing to 3.6 min.", "Together these used 90 vCPU-minutes."]}}